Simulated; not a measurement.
{"film": "amorphous In–Hf oxide (In:Hf = 5:1)", "defect": "one added H", "series": "Added H atoms in amorphous In–Hf oxide (In:Hf = 5:1), from site to site", "method": "Plane-wave PAW DFT in our DFT code, at the one k-point (¼, ¼, ¼) and at the film's own fixed lattice. r²SCAN found the structures, with the middle of a smooth cutoff at 330 eV in the searches and then at 540 eV. HSE06, DD-PBE0 and HISS are single points at those structures, at 510 eV. DD-PBE0 has 1/ε∞ = 0.243 of exact exchange, by the film's calculated ε∞, and HISS is a double range-separated hybrid. An even number of electrons was relaxed without spin, and then tested for a lower magnetic state in r²SCAN, but in the hybrids only at saddles with a narrow gap. \"HSE06, relaxed\" is no single point, but has each structure converged again in HSE06. At each charge DFT relaxed starting structures about the site, and for a full shell that stayed there a learned potential proposed more. The lowest form at the site was taken, which needn't be the lowest in the cell. Where hops were searched, it then settled, step by step, into any lower minimum that it reaches with its electrons kept, either over less than 0.2 eV or, if that minimum is no hop away, by a way no higher than its lowest hop. Values are for the settled form unless they say otherwise. H was searched throughout one sphere, of radius 3.5 Å about an O, so its forms lie at different places. At +1 it's a hydroxyl. At −1 it was searched as H⁻ on metal, and separately as a hydroxyl beside two electrons that metals trap within 4.2 Å of the H, and a level takes the lower of those in each method unless it says otherwise. That second search mostly began by drawing two metals together as the O between them made way, or by making room for a lone pair on any Sn, Sb or Ge. It had no learned potential, hops or settling, so how fast its form arises is unknown, and charge 0 wasn't started from it. A formation energy has the Fermi level at the conduction edge, counts O from ½O₂ and H from ½H₂ at rest, and has Kumagai and Oba's correction for a charge's images. A level (q/q′) is the Fermi level at which those charges tie. Levels are counted from the same method's conduction edge in the perfect cell, with its atoms at rest, so a negative one is in the gap and a positive one in the band. That edge is at Γ, from a 2×2×2 mesh. Electrons that spread over more than a quarter of the atoms are the band's, and give no value. Atoms' shares and charges, lengths and harmonic wavenumbers are r²SCAN's. A free energy adds the ideal gas and three modes for each atom that comes or goes, and no other change in the film's vibrations or edges. To see whether the glass itself had relaxed, each full shell's form was undone, with any missing O put back in the best of up to 25 holes. A form one hop away wasn't, and may include such a gain. It's the end of one of the lowest few hops, and others may end lower. A metal counts as bonded to O and to H within 2.65 and 2.45 Å for In and 2.75 and 2.45 Å for Hf. A bond to O is broken or made if it passes that by 0.15 Å on both sides. Coordinates are in Å from the O, the vacant site, the H or the middle of two H.", "film's_making": "The film is modelled by 6 cubic and periodic cells of 155 atoms, with no surface and no hydrogen of their own. They're fully oxidised (In at +3, Hf at +4), so no cation dopes them, and they have no carriers. A learned potential cooled each from a melt, at 30 K/ps from 1,900 to 700 K, at no pressure. Its cations began mixed at random, and cells so small can't show whether they would separate. 5 more of this film's cells were dropped for beginning to crystallise. r²SCAN relaxed the cells to zero pressure, though a cube keeps a shear stress, mostly of 1 to 2 GPa, and aged them: it put a vacancy (neutral, and +2) or a proton at each O, or a hydride beside each metal atom, relaxed, undid that and relaxed again, and kept forms that were over 0.04 eV lower with no O–O or metal–metal bond. A wider search can still find lower ones. A sputtered or ALD film isn't made so, and its structure may differ.", "known_errors": "A random sample of defects was repeated, across some tens of amorphous oxides of In or Sn with various other cations. At the same structures, 34 r²SCAN levels differed in VASP by 0.03 eV, and 70 formation energies by 0.05 (root mean squares; 2 and 4% of the gap). From each method's conduction edge, 136 levels lay on average 0.53 eV higher in r²SCAN than in the RPA with G₀W₀'s edge, and 0.38 higher in HSE06 (20 and 14% of G₀W₀'s gap). DD-PBE0's and HISS's differed from the RPA's by 2 and 4% of it (root mean squares), though their gaps are 19 and 23% wider. None of those was a one-electron level, or that of a hydroxyl's own search. At 16 sites in ten oxides with other cations than In, Ga and Zn, about 50% more starts were added to r²SCAN's search for a hydroxyl at −1. Fourteen kept their energy within 0.05 eV. One came out 0.09 eV higher, and one 0.74 lower, which lowers its level by about a third of r²SCAN's gap. The following tests are of the same methods in amorphous In–Ga–Zn oxides. At 34 sites r²SCAN's search was repeated with twice the effort and another seed. Of their 60 forms, 49 kept their energy within 0.05 eV. Seven came out lower, by up to 0.4 eV (about 30% of r²SCAN's gap), and four higher, by up to 0.75. Forms in five compositions were relaxed again in cells eight times as large, in r²SCAN at the lower cutoff and with no new search. Some bare vacancies then gave their electrons to the band, and fell by 0.4 to 1.5 eV (30% of r²SCAN's gap or more), so the small cell can hold forms that a film wouldn't. They were all three neutral ones whose filled level lay within 0.3 eV of the conduction edge, three of 13 from there to 0.7, and seven of nine at +1 within 0.6, but none of 13 deeper forms. With electrons kept at the defect, 39 levels moved by 0.05 eV (root mean square; 4% of that gap), and 81 formation energies by 0.06, but 20 others, in which more than five atoms move over 0.5 Å, by 0.18 (15%). Those tests were made before the hydroxyl was searched at −1. With about twice the starts its energy stayed within 0.05 eV at 17 of 24 sites, fell at six, by up to 0.3 eV (about 25% of r²SCAN's gap), and rose at one, by 0.4. A site then also starts from the whole cell's other minima, which lowered about one in eight, by a median of 0.3 eV and up to 1.2. Others may be missed by as much. In cells eight times as large, 20 forms with two electrons trapped beside one H were relaxed again too. Five of the nine whose filled level lay over r²SCAN's conduction edge or within 0.3 eV of it gave them to the band, but none of 11 deeper ones. With their electrons kept, their levels moved by 0.05 eV (root mean square; 3% of r²SCAN's gap). With the hydroxyl, 13 r²SCAN levels differed in VASP by 0.02 eV (2% of the gap), and 11 lay on average 0.57 eV over the RPA's, HSE06's 0.36 over, DD-PBE0's 0.04 under and HISS's 0.06 over (19, 12, 1 and 2% of G₀W₀'s gap). The correction for images puts its whole charge at the H, which by a model of two point charges lowers its level by about 0.02 eV.", "lab_check": "Nothing that this method gives for defects in this film has been checked against measurements. Against six measured amorphous oxides with Sn or Mg, HSE06's gaps were on average 31% too narrow, and HISS's and DD-PBE0's 12 and 15% off (root mean squares). What follows is of the same method in oxides of In, Ga and Zn alone. We found no measured thermodynamic level or formation energy of this defect in an amorphous film, so those and their trends with composition are unchecked. r²SCAN and HSE06 make H a shallow donor in crystalline ZnO, In₂O₃ and β-Ga₂O₃, as H or muonium is observed to be, while DD-PBE0 and HISS put its (+1/−1) level 0.3 eV under β-Ga₂O₃'s conduction edge. In dense amorphous InGaZnO₄ each method makes the lowest H⁺ stabler than the lowest H⁻ up to the conduction edge, in all eight cells, and in HSE06 no neutral atom was stable at any of 58 sites, as measured carriers and muons imply. A hydroxyl beside two trapped electrons, which was searched after that check, is stabler than the cell's lowest H⁺ at the edge in one of them in DD-PBE0 and HISS, and in none in r²SCAN or HSE06. With no bar set, H⁻'s filled level there (at the 50 or so sites where it stood out from the valence band) was on average 27% shallower in HSE06 than a measured state that grows with H but may be OH's, and 3 to 6% deeper in HISS and DD-PBE0. Five of hydrogen's harmonic wavenumbers in crystalline ZnO and In₂O₃ were 5.3% from measured ones in r²SCAN (root mean square, with the stretches' anharmonicity taken out), which just misses our bar of 5%. HSE06's gap of amorphous InGaZnO₄ is 21% under measured ones, and DD-PBE0's and HISS's are 8 to 9% over.", "cell": {"atoms": "In50 Hf10 O95", "side_Å": 12.53, "film's_density_g/cm³": 7.47}, "site": "cell 6, site 76, an O that was chosen at random, apart from its cell's others", "cell's_gap_eV": {"r²SCAN": 1.57, "HSE06": 2.51, "DD-PBE0": 3.14, "HISS": 3.43, "HSE06, relaxed": 2.55}, "calculated_static_permittivity_in_the_correction": 18.2, "charges": [{"charge": "+1", "starting_structures": "55, of which 17 went to another place or bonding", "hydrogen_is": "a hydroxyl", "hydrogen": [{"nearest_O_Å": 0.977, "next_O_Å": 1.87, "between_those_O_Å": 2.8, "nearest_O's_metals": "In at 2.16 Å (6 O), In at 2.19 Å (6 O), In at 2.62 Å (6 O)", "Bader_charge_e": 0.58}], "from_the_chosen_site_Å": 3.85, "film's_change": {"furthest_move": "O by 0.88 Å", "move_over_0.5_Å": "2 O", "bonds_made": "1 In–O and 1 Hf–O"}, "atoms_within_3.5_Å_xyz": "H 0.00 0.00 0.00; O 0.84 0.48 -0.12; O -1.21 -1.42 -0.09; O -0.82 1.32 1.87; O -0.70 -0.24 -2.36; In 0.21 1.61 -1.87; In 1.49 -1.87 0.84; In -1.74 -0.65 1.93; In 1.55 1.45 1.68; O -1.84 1.76 -1.10; O 0.13 -1.48 2.36; O 1.99 -1.85 -1.20; Hf -2.74 -0.38 -1.23; In 0.18 -2.14 -2.22; O 2.70 -0.44 1.78; O -3.25 0.23 0.75; In -2.38 2.34 0.82", "H's_wavenumbers_cm⁻¹": [3477, 1102, 737], "formation_energy_eV": {"r²SCAN": -0.95, "HSE06": -0.97, "DD-PBE0": -0.68, "HISS": -0.79, "HSE06, relaxed": -0.92}, "of_which_the_images'_correction_in_r²SCAN_eV": 0.07, "to_add_for_a_free_energy_eV": {"for its H, against 0.05 bar of H₂": {"100 °C": 0.45}}}, {"charge": "0", "searched_without": "any start from the hydroxyl beside trapped electrons, which with one electron may be a form too, and the lowest", "starting_structures": "2, of which 2 gave electrons to the conduction band", "no_form": "r²SCAN found none here, and the hybrids weren't tried."}, {"charge": "−1", "searched_as": "H⁻ on metal", "starting_structures": "45, of which 7 went to another place or bonding and 17 gave electrons to the conduction band", "hydrogen_is": "H on metal", "hydrogen": [{"nearest_O_Å": 2.27, "its_metals": "In at 1.73 Å (5 O), In at 2.13 Å (5 O)", "Bader_charge_e": -0.41}], "from_the_chosen_site_Å": 2.08, "film's_change": {"furthest_move": "O by 1.62 Å", "move_over_0.5_Å": "9 O, 4 In and 1 Hf", "bonds_broken": "12 In–O", "bonds_made": "7 In–O and 2 Hf–O"}, "atoms_within_3.5_Å_xyz": "H 0.00 0.00 0.00; In 1.20 1.12 0.54; In 0.16 -2.12 -0.10; O -1.17 -1.28 -1.46; O -1.55 -1.60 1.34; O -2.29 1.50 -0.07; In -2.68 -0.63 -0.18; O 2.03 -1.65 -0.95; In -0.90 2.30 -1.52; O 2.12 -0.39 1.94; O 0.00 2.01 2.13; O 0.71 1.05 -2.70; O 0.68 3.01 -0.31; O 2.99 0.84 -0.52; In -0.72 -0.48 -3.29", "H's_wavenumbers_cm⁻¹": [1866, 703, 500], "highest_filled_Kohn–Sham_level_with_over_8%_on_H,_where_near_or_over_the_valence_edge_eV": {"r²SCAN": -1.09, "HSE06": -1.93, "DD-PBE0": -2.57, "HISS": -2.78, "HSE06, relaxed": -1.93}, "formation_energy_eV": {"r²SCAN": 1.8, "HSE06": 1.48, "DD-PBE0": 1.2, "HISS": 0.87, "HSE06, relaxed": 1.46}, "of_which_the_images'_correction_in_r²SCAN_eV": 0.1}, {"charge": "−1", "searched_as": "a hydroxyl beside two trapped electrons", "starting_structures": "93, of which 58 gave electrons to the conduction band, 7 went to another place or bonding and 2 trapped their charge elsewhere in the film", "hydrogen_is": "a hydroxyl", "hydrogen": [{"nearest_O_Å": 0.989, "next_O_Å": 1.72, "between_those_O_Å": 2.7, "nearest_O's_metals": "In at 2.15 Å (6 O), In at 2.20 Å (6 O), In at 2.64 Å (7 O)", "Bader_charge_e": 0.61}], "trapped_electrons": {"of_the_highest_filled_level": "In with 3 O has 27% (and gains 0.86 e), In with 5 O has 5% (and gains 0.17 e)", "closest_of_those_metals": "In–In at 2.88 Å, against 3.68 in the perfect film"}, "from_the_chosen_site_Å": 3.22, "film's_change": {"furthest_move": "O by 3.45 Å", "move_over_0.5_Å": "15 O, 2 In and 1 Hf", "bonds_broken": "13 In–O and 4 Hf–O", "bonds_made": "10 In–O and 4 Hf–O"}, "atoms_within_3.5_Å_xyz": "H 0.00 0.00 0.00; O -0.06 0.85 -0.51; O 0.24 -1.34 1.05; In -0.36 0.21 2.42; O -0.90 -2.06 -1.22; In 1.78 1.04 -1.62; In -1.62 -0.35 -2.27; In -1.72 2.29 -0.43; O 0.47 -0.32 -2.88; O -1.71 1.78 1.68; O 2.94 -0.34 0.86; O -3.01 0.20 -0.76; Hf -0.86 -3.05 0.70; Hf 1.05 -2.28 -2.08; In 2.20 -2.20 1.03; O 2.66 -0.99 -1.81; O 2.63 2.28 -0.08", "H's_wavenumbers_cm⁻¹": [3197, 1128, 827], "trapped_electrons'_Kohn–Sham_level_eV": {"r²SCAN": -0.25, "HSE06": -0.7, "DD-PBE0": -1.31, "HISS": -1.11, "HSE06, relaxed": -0.79}, "formation_energy_eV": {"r²SCAN": 1.24, "HSE06": 1.08, "DD-PBE0": 0.79, "HISS": 0.89, "HSE06, relaxed": 1.07}, "of_which_the_images'_correction_in_r²SCAN_eV": 0.01, "relaxed_at_+1,_in_r²SCAN_at_the_lower_cutoff": {"over_the_form_given_at_+1_eV": 0.9, "film's_furthest_atom_from_its_first_place_Å": 3.22}}], "level_(+1/−1)_from_the_conduction_edge_eV": {"r²SCAN": 1.09, "HSE06": 1.03, "DD-PBE0": 0.73, "HISS": 0.83, "HSE06, relaxed": 1.0}, "that_level_with_each_form_at_−1_eV": {"searched as H⁻ on metal": {"r²SCAN": 1.37, "HSE06": 1.23, "DD-PBE0": 0.94, "HISS": 0.83, "HSE06, relaxed": 1.19}, "searched as a hydroxyl beside two trapped electrons": {"r²SCAN": 1.09, "HSE06": 1.03, "DD-PBE0": 0.73, "HISS": 0.84, "HSE06, relaxed": 1.0}}, "stable_charge_at_the_conduction_edge,_before_any_hop": {"r²SCAN": "+1", "HSE06": "+1", "DD-PBE0": "+1", "HISS": "+1", "HSE06, relaxed": "+1"}, "those_methods_agree_on_it": true, "notes": ["At charge +1, it settled outside the places or the bonding that were searched, and the values are for where it went.", "In the first form at −1, the film doesn't go back once the defect is undone, but in r²SCAN stays 0.08 eV over where it began.", "In the second form at −1, in r²SCAN, the highest filled level lies over the conduction edge or within 0.3 eV of it, so in a larger cell the band may take its electrons.", "In the second form at −1, the film doesn't go back once the defect is undone, but in r²SCAN stays 0.68 eV over where it began."], "note_on_the_runs": "A run of rough relaxations has up to four, with the time of all and the steps of the longest.", "run_times": ["rough r²SCAN relaxations of a search, in our DFT code, 59 runs (155 to 156 atoms): 72 to 1,495 s each on 4 vCPUs (AMD EPYC, Intel Xeon).", "relaxations with a learned potential, and not DFT, 2 runs (156 atoms): 6 to 7 s each on one shared H100.", "r²SCAN relaxation and single point, in our DFT code, 6 runs (155 to 156 atoms): 308 to 773 s each on 8 vCPUs (Intel Xeon).", "single points in HSE06, DD-PBE0, HISS, with the search for lower states, in our DFT code, 4 runs (155 to 156 atoms): 46 to 83 s each on one H100.", "HSE06 relaxation and single point, in our DFT code, 4 runs (155 to 156 atoms): 27 to 51 s each on one H100.", "r²SCAN force constants by finite differences, in our DFT code, 3 runs (156 atoms): 418 to 1,005 s each on 8 vCPUs (AMD EPYC, Intel Xeon).", "the molecule H₂ in each method, in our DFT code (2 atoms): 69 s on one H200.", "single points in r²SCAN, HSE06, DD-PBE0, HISS, with the search for lower states, in our DFT code (155 atoms): 130 s on one H100.", "single points in HSE06, with the search for lower states, in our DFT code (155 atoms): 38 s on one H100."]}